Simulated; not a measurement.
{"formula": "Ag2BrClF", "space_group": "C2/m", "property": "Bader charges", "method": {"name": "r²SCAN+rVV10, with Bader's analysis of the density", "program": "our DFT code", "known_error": "In our tests on over 100 crystals, our DFT code's and VASP's mean charges of an element differed by 0.01 e in the median, and by about 0.3 e at most, in perchlorates, where our DFT code's match a calculation with all the electrons."}, "notes": ["Sites are numbered by element in the order of the structure's list, and are given only where an element's atoms differ by 0.05 e or more.", "A Bader charge is not an oxidation state: in a salt it's usually smaller, and in an alloy it also counts how the atoms share the space.", "Our own script averages the atoms' charges, and gives any maximum of the density on a bond between two like atoms of a non-metal or metalloid to those atoms.", "Electrons between the atoms, as in an electride, count as an atom's unless the density has a maximum there.", "The remaining notes are on the crystal's structure and ground state.", "Without a U, r²SCAN+rVV10 can turn an insulating oxide or halide with moments into a metal.", "r²SCAN+rVV10 can give a metal moments that are too large, or that the real one lacks, and can choose the wrong order."], "caution": "The crystal's structure or ground state is in some doubt; see the notes after the results.", "structure": {"cell": {"a": 13.427, "b": 3.862, "c": 8.657, "beta": 107.12}, "sites": [["Ag", "4i", 0.1709, 0, 0.3079], ["Ag", "4i", 0.3524, 0, 0.1249], ["Br", "4i", 0.1763, 0, 0.6411], ["Cl", "4i", 0.4602, 0, 0.7669], ["F", "4i", 0.1785, 0, 0.0321]], "relaxed_in": "r²SCAN+rVV10", "starting_structure": "a calculated one from the Alexandria database"}, "values": {"mean_charges_e": {"Ag": 0.79, "Br": -0.39, "Cl": -0.48, "F": -0.72}, "charges_of_unlike_sites_e": {"Ag1": 0.71, "Ag2": 0.87}, "mean_basin_volumes_Å3": {"Ag": 17.5, "Br": 30.3, "Cl": 28.3, "F": 13.2}}, "ground_state": {"method": "r²SCAN+rVV10", "program": "our DFT code", "energy_above_hull_meV_per_atom": 24, "magnetic_order": "ferromagnetic", "kind_of_order_is_decided_in_this_method": false}, "notes_on_the_results": {"notes": ["The remaining notes are on the crystal's structure and ground state.", "The crystal's strongest bonds, judged by their lengths, formed layers before its relaxation, and now form a three-dimensional network.", "The magnetic order is undecided, since the lowest states are too close to rank with confidence."]}, "run_times": {"this_property": ["Our DFT code, r²SCAN+rVV10 single point with Bader charges (10 atoms, 600 k-points, spin-polarised): 45 s on 16 vCPUs (AMD EPYC)."]}}